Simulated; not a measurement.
{"step": "RuOF4* → RuOF3* + F*", "covered_by": "O*, 10 in the cell, or 9.8 a nm²", "face": "Ru(0001)", "about": "Part of a network of reactions for the thermal atomic layer deposition of Ru on itself. The slab was cut from the crystal at rev-vdW-DF2's lattice (a = 2.711, c = 4.276 Å), and is 6.4 Å thick, with its lowest 50% of atoms held. In rev-vdW-DF2's tests of this slab with Cl, CO and an adatom, a finer k-mesh than the energies' moved an energy of adsorption by up to 0.01 eV (0.5%), a wider cell (where the site was the same) by 0.01 eV (0.6%), and more held layers by 0.07 eV (3.3%), where the percentages are of those energies' mean size.", "method": "Plane-wave PAW DFT in our DFT code. rev-vdW-DF2 made the structures and vibrations, from starts that learned potentials proposed, and r²SCAN+rVV10, optB88-vdW and RPBE are single points on those structures. optB88-vdW is close kin to rev-vdW-DF2, so their agreement shows little. RPBE has no dispersion, so it binds large fragments too weakly, to the slab and to each other. A star marks what is adsorbed. Energies are electronic, with no zero-point energy unless they say so. PET-MAD ran with D3 dispersion. The slab is Ru64, with its lowest 32 atoms held, in a cell of 1.02 nm² by 22.5 Å, with a dipole correction. Its k-mesh is 2×2 shifted for structures and 3×3 shifted for energies, which are extrapolated from a Gaussian smearing of 0.2 eV. Each energy had a search for lower electronic states. rev-vdW-DF2's also tested for a magnet, and the other methods have spin only where it found one. In a bond or a structure the slab's atoms are marked (s) and the layer's (l), and z is from the slab's highest atom under the layer alone. Atoms count as bonded within 1.22 times the sum of their covalent radii plus 0.1 Å, and hollows of different stacking aren't told apart. Wavenumbers are with the slab held still, so by the reduced mass the stretch of a bond to one of its atoms is too low, by up to about half where that atom is much the lighter. The layer is held still too, so the stretch of a heavy atom's bond to one of its light atoms can be several times too low. The layer's copies are spectators, and whatever the equation names is added to them. Every structure has that same count, which stay whole on the slab but are arranged anew, and its energy is taken against the layer alone, as its own search arranged it, which needn't be the lowest way. What is added can squeeze the spectators into the rest of a small cell, which can cost more than on a wide face at this coverage. Only a metal atom that is added, bare or in a complex, may bond to spectators, and not if one of its ligands is their like. Any other bond to one counts as another species, and so as another step. Whether such a layer would form, or last at a process's temperature, isn't tested here. Each reactant and product is at its lowest found, in a cell of its own with the whole layer. But RuOF4* was sought by landing the free molecule, so a lower form may lie behind a barrier. A path may pass through such a form, and the values still count from the given one.", "the_layer_alone_in_rev-vdW-DF2": {"copies_by_their_bonds": {"O to 3 Ru": 10}}, "search": "The learned potential PET-MAD began 18 scans and 40 guesses with the bonds half made, tried tops in 112 further arrangements of the spectators, and refined the lowest. DFT tried 2 of its lowest paths, and a lower one may exist. Moves between sites, of the spectators too, are taken to be faster than the step.", "known_errors": ["Against 15 barriers of small molecules on Ru, Rh, Ir and NiAl, derived from measurements (three are those of functionals that match molecular beams, one of them RPBE), the mean absolute error was 0.41 eV (46% of the mean size) in rev-vdW-DF2, 0.50 (55%) in r²SCAN+rVV10, 0.35 (39%) in optB88-vdW and 0.16 (18%) in RPBE. On average rev-vdW-DF2 put the 7 from the gas 0.56 eV (77%) too low, the 5 splittings on the surface 0.29 eV (31%) too low and the 3 recombinations 0.28 eV (22%) too high. In rev-vdW-DF2, 29 differences between them of over 0.2 eV (0.87 on average) were 58% off, and 86% had the right sign. So rev-vdW-DF2 missed our pass mark (0.2 eV and 25%, with differences under 50% off and 85% right in sign). RPBE met it. Trends between faces are barely tested. No measured case had a halogen, a precursor or a large ligand, or was on Mo or a silicide.", "In all 26 whole reactions that were checked against tabulated enthalpies (of metal halides, carbonyls and RuO₄), all four methods put the way from the gaseous precursor to the film too far uphill, by a mean 1.6 to 1.9 eV a molecule (47% to 57% of the mean size). Their spread doesn't show this error, and how it's shared among the steps is unknown.", "That check is of clean faces. Among spectators only two values were checked, water's binding among O on Ru and CO's barrier to burning among O on Rh (with 0.44 of a layer, against the measured 0.5), and the mean absolute error was 0.18 eV (20% of the mean size) in rev-vdW-DF2, 0.33 (37%) in r²SCAN+rVV10, 0.18 (21%) in optB88-vdW and 0.27 (30%) in RPBE. These are too few for a pass.", "A lower arrangement may exist. A fragment that is no step's reactant has seldom had such a start.", "Of 161 random states and tops on covered faces, a search twice as long from another seed found one lower by over 0.1 eV for 29 (18%), by 1.12 eV at most, and only a higher one for 25. It found one for 1 of the 2 that had none.", "In 14 random cases with no spin in the narrower cells, VASP's r²SCAN+rVV10 gave the saddles' heights over their two ends within 0.008 eV of this program's on average (1.0% of their mean size), and 0.04 eV at worst."], "outcome": "On the lowest proposed path DFT couldn't converge this step's saddle, so the barrier is only an estimate, which may be too high or too low. The top is no stationary point: DFT relaxed it with its reacting coordinates held where PET-MAD's path was highest, and with springs on any other bond within the adsorbate that was about to part. ", "top_above_the_reactants_eV": {"clean": {"rev-vdW-DF2": 0.25, "r²SCAN+rVV10": 0.31, "optB88-vdW": 0.24, "RPBE": 0.14}}, "top_above_the_free_molecule_eV": {"clean": {"rev-vdW-DF2": -4.36, "r²SCAN+rVV10": -5.1, "optB88-vdW": -4.45, "RPBE": -2.84}}, "entrance": "PET-MAD pressed the molecule through the layer onto the slab and lifted it off in several ways, and DFT relaxed only the highest point of the lowest one or two, with the height of its centre held and springs that keep its bonds from stretching far, which can raise it. A point whose layer then moved by over 0.8 Å is passed over, so the easiest way in may be lower. It lay 2.7 Å from the slab, and at -0.20 eV against the free molecule in rev-vdW-DF2. So no clear barrier over the gas was seen, but the potential may hide one further in. In rev-vdW-DF2 it takes 0.8 eV/Å to hold it there, so it's on a steep slope, and the top lies elsewhere.", "in_rev-vdW-DF2": {"apart": {"RuOF4*": "Ru to 3 Ru; F to 1 Ru (×2); O to 3 Ru", "F*": "F to 1 Ru"}, "at_the_top": {"bonds_to_the_slab_Å": {"Ru1–Ru(s)": [2.56, 2.71, 2.97], "F2–Ru(s)": [2.15], "F3–Ru(s)": [2.1], "O6–Ru(s)": [1.98]}, "own_bonds_Å": {"Ru1–F2": 2.06, "Ru1–F3": 2.31, "Ru1–F4": 1.86, "Ru1–F5": 1.92, "Ru1–O6": 1.8}, "bader_charge_e": -1.26, "bader_charges_e": {"Ru1": 1.64, "F2": -0.59, "F3": -0.6, "F4": -0.48, "F5": -0.55, "O6": -0.68}, "work_function_eV": {"the_layer_alone": 6.38, "with_it": 7.22}, "moment_of_the_cell_μB": 1.1, "wavenumbers_cm-1": "89i 67 111 133 147 161 178 218 250 275 311 324 357 391 437 553 611 684", "to_the_nearest_spectators_Å": ["F5–O(l) 2.36", "F2–O(l) 2.51", "F3–O(l) 2.55"]}}, "run_times": ["a search for a fragment's layers with the learned potential PET-MAD (82 atoms): 707 s on 16 vCPUs (AMD EPYC).", "anneals by molecular dynamics, and relaxations with a learned potential, and not DFT (74 atoms): 107 s on one shared H100.", "relaxations with a learned potential, and not DFT (74 atoms): 1 s on one shared H100.", "rev-vdW-DF2 relaxation of a slab in our DFT code, 5 runs (74 atoms): 36 to 168 s each on 16 vCPUs (AMD EPYC, Intel Xeon).", "rev-vdW-DF2 single point on a slab in our DFT code, with a search for lower electronic states, 3 runs (74 to 80 atoms): 18 to 288 s each on 16 vCPUs (AMD EPYC).", "a search for a fragment's poses with the learned potential PET-MAD (70 atoms): 624 s on 16 vCPUs (AMD EPYC).", "a search for a step's saddles with the learned potential PET-MAD, 2 runs (70 to 80 atoms): 890 to 930 s each on 16 vCPUs (AMD EPYC, Intel Xeon).", "a search for a fragment's poses among spectators with the learned potential PET-MAD (80 atoms): 426 s on 16 vCPUs (AMD EPYC).", "rev-vdW-DF2 search for a saddle and its ends in our DFT code, with the learned potential PET-MAD choosing the steps (80 atoms): 4,179 s on 16 vCPUs (AMD EPYC).", "r²SCAN+rVV10 single point on a slab in our DFT code, with a search for lower electronic states, 2 runs (74 to 80 atoms): 125 to 314 s each on 16 vCPUs (AMD EPYC).", "optB88-vdW single point on a slab in our DFT code, with a search for lower electronic states, 2 runs (74 to 80 atoms): 40 to 183 s each on 16 vCPUs (AMD EPYC).", "RPBE single point on a slab in our DFT code, with a search for lower electronic states, 2 runs (74 to 80 atoms): 33 to 159 s each on 16 vCPUs (AMD EPYC).", "rev-vdW-DF2 force constants of an adsorbate by finite differences in our DFT code (80 atoms): 1,061 s on 16 vCPUs (Intel Xeon)."]}